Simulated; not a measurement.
{"formula": "Pr4V5Si4O22", "space_group": "P-1", "property": "band gap", "method": {"name": "HSE06, without phonons or spin–orbit coupling", "program": "our DFT code", "known_error": "In our tests on seven magnetic oxides of Ti or V, HSE06's gap was 0.9 to 2.2 eV wider than the measured one."}, "notes": ["Real 4f levels can lie within the gap, and absorb light below it.", "HSE06 can hold up moments and open a false gap in a compound that is really a metal, as many with one d electron or a mixed valence are.", "Coordinates of k are in the reciprocal axes of the conventional cell.", "The remaining notes are on the crystal's structure and ground state.", "Pr is calculated as trivalent, with its 4f electrons held in the core, so their moment and levels are left out. Its PAW file is pslibrary's, regenerated with an added f projector that was set by agreement with VASP.", "Pr's filled 4f level can really lie above the anions' bands, and narrow the gap greatly. Pr₂O₃'s measured optical gap is 3.9 eV (quoted by Boust et al., arXiv:2110.00400), while in our test HSE06 gave 5.3 with Pr's 4f shell frozen.", "r²SCAN+U can choose the wrong magnetic order, or give one to a crystal that really has none.", "With a U, an order of the d orbitals can distort a crystal far more than it really does."], "caution": "The crystal's structure or ground state is in some doubt; see the notes after the results.", "structure": {"cell": {"a": 5.627, "b": 7.264, "c": 11.09, "alpha": 80.19, "beta": 89.73, "gamma": 67.57}, "sites": [["Pr", "2i", 0.1349, 0.713, 0.2573], ["Pr", "2i", 0.4182, 0.1446, 0.2516], ["V", "1a", 0, 0, 0], ["V", "1b", 0, 0, 0.5], ["V", "1c", 0, 0.5, 0], ["V", "1d", 0.5, 0, 0], ["V", "1e", 0.5, 0.5, 0], ["Si", "2i", 0.202, 0.5921, 0.73], ["Si", "2i", 0.3646, 0.2761, 0.5432], ["O", "2i", 0.0132, 0.4498, 0.1835], ["O", "2i", 0.0688, 0.8216, 0.6598], ["O", "2i", 0.1504, 0.6996, 0.0144], ["O", "2i", 0.2083, 0.1264, 0.5827], ["O", "2i", 0.238, 0.044, 0.8692], ["O", "2i", 0.2534, 0.4345, 0.637], ["O", "2i", 0.2725, 0.9567, 0.1287], ["O", "2i", 0.3206, 0.3772, 0.4023], ["O", "2i", 0.3327, 0.8492, 0.4092], ["O", "2i", 0.3605, 0.2871, 0.021], ["O", "2i", 0.4641, 0.5487, 0.8088]], "relaxed_in": "r²SCAN+U (U = 1 eV on V)", "starting_structure": "a calculated one from the Materials Project"}, "values": {"band_gap_eV": 1.31, "gap_type": "direct", "valence_top_at": "zone-boundary point k = (0.5, 0.5, 0.5)", "conduction_bottom_at": "zone-boundary point k = (0.5, 0.5, 0.5)", "least_direct_gap_eV": 1.31, "sizes_of_the_largest_moments_within_atomic_spheres_μB": {"V": 1.53}}, "ground_state": {"method": "r²SCAN+U", "program": "our DFT code", "energy_above_hull_meV_per_atom": 0, "band_gap_eV": 0.37, "magnetic_order_without_4f_moments": "ferromagnetic", "kind_of_order_is_decided_in_this_method": false}, "notes_on_the_results": {"notes": ["Both edges belong to the majority spin.", "The valence bands are as high at the zone-boundary point k = (0.5, 0.5, 0), to within 0.01 eV.", "The remaining notes are on the crystal's structure and ground state.", "The crystal's relaxation began in space group C2/m with 35 atoms in the primitive cell, and didn't keep that symmetry.", "The magnetic order is undecided, since the lowest states are too close to rank with confidence."]}, "run_times": {"this_property": ["Our DFT code, HSE06 single point with band energies (35 atoms, 18 k-points, bands at 9 k-points, spin-polarised): 32 min on 16 vCPUs (AMD EPYC)."]}}